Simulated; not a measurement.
{"formula": "CdNpBr6", "space_group": "C2/m", "property": "Mössbauer parameters", "of": {"nucleus": "237Np"}, "method": {"name": "r²SCAN+rVV10", "program": "our DFT code", "known_error": "In our tests its isomer shifts missed 6 measured ones by 6 mm/s on average, of a range of 92."}, "notes": ["The parameters are for atoms at rest. They are calculated with harder PAW data than usual. Velocities are for the γ ray of 59.54 keV. The coupling is eQVzz, for the ground level's tabulated quadrupole moment Q of +3886 mb (Stone, IAEA, INDC(NDS)-0833, 2021).", "The isomer shift is against NpAl₂, from the density at the nucleus by a straight line that is fitted to the measured shifts of 6 sites. So few sites, of which only one is in a metal, make the known error itself unsure. The one of Np(VI) was missed by 16 mm/s when it was left out of the fit. We haven't compared this nucleus's calculated couplings with measured ones.", "Spin–orbit coupling is left out, which can move the gradients at and beside Np. In our tests it moved some heavy elements' by next to nothing, and Bi's in Bi₂Se₃ by over half.", "The gradients are those of the magnetic state, whose order, uneven filling of the orbitals or slight distortion can give a site a gradient or an asymmetry that the structure's symmetry forbids.", "The remaining notes are on the crystal's structure and ground state.", "A partly filled 5f shell has several states in r²SCAN, and a calculation can end in one that is up to 0.1 eV per atom above the lowest, with another gap and another ranking of the magnetic orders.", "The ground state's moments on neptunium are the spins alone, without the orbital moments that spin–orbit coupling brings. The real moments on neptunium, and their order, may be quite different, or they may vanish.", "r²SCAN puts the filled 5f levels of neptunium too high and the empty ones too low, so the real gap may be much wider than r²SCAN's, as it was by 1.5 to 2 eV in our tests of three dioxides.", "r²SCAN+rVV10 can choose the wrong magnetic order, or give one to a crystal that really has none."], "structure": {"cell": {"a": 6.828, "b": 11.71, "c": 6.827, "beta": 109.44}, "sites": [["Cd", "2a", 0, 0, 0], ["Np", "2d", 0, 0.5, 0.5], ["Br", "4i", 0.2548, 0, 0.7444], ["Br", "8j", 0.2466, 0.1656, 0.2461]], "relaxed_in": "r²SCAN+rVV10", "starting_structure": "a calculated one from the Alexandria database"}, "values": {"sites": {"Np": {"isomer_shift_mm_per_s": -2, "quadrupole_coupling_mm_per_s": null}}}, "ground_state": {"method": "r²SCAN+rVV10", "program": "our DFT code", "energy_above_hull_meV_per_atom": 20, "magnetic_order": "antiferromagnetic"}, "repeats": [{"of": "a Mössbauer calculation", "report": ["Where the record gives no value, any figure that this repeat has for it isn't a value either.", "Mössbauer parameters of ²³⁷Np, by VASP in r²SCAN+rVV10, for the crystal at rest. Every atom is held where it was in our DFT code's calculation of the quadrupole splitting.", "Np: quadrupole coupling eQVzz −10.96 mm/s, from Vzz = −5.60 towards a neighbouring Br and η = 0.64.", "No quadrupole coupling counts as a value, since the f shell may be partly filled, and this calculation can't be relied on for which of its orbitals are filled.", "The isomer shift isn't repeated, since VASP gives no density at a nucleus.", "Vzz is in 10²¹ V/m², and the coupling is for Q = +3886 mb, which is the ground level's.", "Spin–orbit coupling is left out, which can move the gradients at and beside Np.", "The number of sites follows from the structure, which the repeat holds, so it isn't checked."]}], "notes_on_the_results": {"notes": ["At Np the calculation gives a quadrupole coupling eQVzz of −4.61 mm/s, from Vzz = −2.36 at 90° to its shortest bond (to Br) and η = 0.61, with Vzz in 10²¹ V/m².", "No quadrupole coupling is given as a value, since the f shell may be partly filled, and this calculation can't be relied on for which of its orbitals are filled.", "No hyperfine field is given, since at Np it usually comes mostly from the 5f electrons' orbital moment, which needs spin–orbit coupling."]}, "run_times": {"this_property": ["Our DFT code, r²SCAN+rVV10 single point with electric field gradients (16 atoms, 90 k-points, spin-polarised, 800 eV cutoff): 19 min on 32 vCPUs (Intel Xeon)."]}}